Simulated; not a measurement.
{"formula": "MgRh3(SO4)6", "space_group": "R3", "property": "relaxed structure and formation energy", "method": {"name": "r²SCAN", "program": "dft", "known_error": "On oxides and halides in our tests, it missed measured formation enthalpies by 0.07 eV per atom and volumes by 1% on average. Its competing phases and elements may have used any of our builds. Put on one zero, their energies agreed within 0.13 meV per atom in nine of ten, but about one magnetic run in fifty ended in another state."}, "notes": ["A learned potential took the relaxation's first steps, and DFT finished it. No distortion of lower symmetry was looked for, except any that an order of spins or orbitals brings, so the crystal may be unstable against one.", "The hull is built from a list of measured and predicted phases of these elements, in the same method. Most of those were relaxed by a learned potential and then loosely by DFT, which in a few left the potential's cell as it was.", "In our tests the cohesive energies of 22 transition metals missed by 0.4 eV per atom on average, and a compound carries its elements' errors in proportion.", "The states at the Fermi level are averaged over about 0.1 eV.", "A label such as Rh1 counts that element's sites, in the structure's order.", "Our list of phases has no other structure of this formula, so none was compared.", "Without a U, r²SCAN can turn an insulating oxide or halide with moments into a metal.", "r²SCAN can give a metal moments that are too large, or that the real one lacks, and can choose the wrong order."], "caution": "Some of these results are doubtful; see the notes after them.", "values": {"formation_energy_eV_per_atom": -1.354, "energy_above_hull_meV_per_atom": 0, "cohesive_energy_eV_per_atom": 4.41, "band_gap_eV": 0.0, "states_at_fermi_level_per_eV_per_atom": 0.3, "unenhanced_sommerfeld_coefficient_mJ_per_K2_per_mol_of_atoms": 0.71, "density_g_per_cm3": 3.56, "volume_Å3_per_atom": 12.47, "magnetic_order": "ferromagnetic", "kind_of_order_is_decided_in_this_method": false, "net_moment_μB_per_formula_unit": 1.0, "dimensions_of_bonding": 3, "is_polar": true, "nearest_neighbours_Å": {"S–O": 1.44, "Rh–O": 1.97, "Mg–O": 2.04}, "neighbours": {"Mg": "6 O (3 at 2.04 and 3 at 2.05 Å) [MgO₆ octahedron, angles 84 to 102°]", "Rh1 and Rh2": "6 O at 1.97 to 2.04 Å [RhO₆ octahedron, angles 86 to 94°]", "Rh3": "6 O (3 at 2.02 and 3 at 2.03 Å) [RhO₆ octahedron, angles 83 to 98°]", "S1 and S2": "4 O at 1.44 to 1.51 Å", "O1 and O2": "1 S at 1.44 Å and 1 Mg at 2.04 to 2.05 Å", "O3, O4, O5, O6, O7 and O8": "1 S at 1.48 to 1.51 Å and 1 Rh at 1.97 to 2.04 Å (S–O–Rh 130 to 149°)"}, "lowest_mixture_of_other_formulas": [{"formula": "Rh2(SO4)3", "space_group": "R-3", "share_of_atoms": 0.667, "formation_energy_eV_per_atom": -1.198, "structure_is_from": "OQMD"}, {"formula": "MgS2O7", "space_group": "P-1", "share_of_atoms": 0.294, "formation_energy_eV_per_atom": -1.793, "structure_is_from": "the Materials Project"}, {"formula": "RhO2", "space_group": "P4_2/mnm", "share_of_atoms": 0.029, "formation_energy_eV_per_atom": -0.956, "structure_is_from": "the Materials Project"}, {"formula": "O2", "space_group": "C2/m", "share_of_atoms": 0.01, "formation_energy_eV_per_atom": -0.028, "structure_is_from": "the Materials Project"}], "energy_above_that_mixture_meV_per_atom": 0}, "structure": {"cell": {"a": 8.114, "c": 22.311}, "sites": [["Mg", "3a", 0, 0, 0.0001], ["Rh", "3a", 0, 0, 0.2059], ["Rh", "3a", 0, 0, 0.5134], ["Rh", "3a", 0, 0, 0.7146], ["S", "9b", 0.0394, 0.3707, 0.2745], ["S", "9b", 0.0434, 0.6686, 0.7766], ["O", "9b", 0.0098, 0.8023, 0.054], ["O", "9b", 0.0549, 0.2228, 0.9448], ["O", "9b", 0.0939, 0.2331, 0.5622], ["O", "9b", 0.0962, 0.5369, 0.9251], ["O", "9b", 0.1227, 0.4525, 0.3336], ["O", "9b", 0.1689, 0.7168, 0.4381], ["O", "9b", 0.191, 0.764, 0.8246], ["O", "9b", 0.1956, 0.7615, 0.1274]], "relaxed_in": "r²SCAN", "before_relaxation": {"source": "a guess, made by putting other elements into another crystal's structure, and relaxing or resizing it with learned potentials", "space_group": "R3", "cell": {"a": 8.177, "c": 22.178}, "sites": [["Mg", "3a", 0, 0, 0], ["Rh", "3a", 0, 0, 0.206], ["Rh", "3a", 0, 0, 0.5128], ["Rh", "3a", 0, 0, 0.7146], ["S", "9b", 0.0407, 0.3726, 0.2746], ["S", "9b", 0.0441, 0.67, 0.7763], ["O", "9b", 0.0044, 0.7998, 0.0535], ["O", "9b", 0.0514, 0.2225, 0.946], ["O", "9b", 0.093, 0.2329, 0.5619], ["O", "9b", 0.0955, 0.5346, 0.9254], ["O", "9b", 0.1251, 0.4531, 0.3342], ["O", "9b", 0.1684, 0.7143, 0.4381], ["O", "9b", 0.1883, 0.7624, 0.8254], ["O", "9b", 0.1928, 0.7587, 0.1259]]}}, "notes_on_the_results": {"notes": ["Through its 6 O, Mg shares corners with 6 S. Through its 6 O, each Rh shares corners with 6 S. Through its 4 O, each S shares corners with 1 Mg and 3 Rh.", "The formation energy is relative to hcp Mg, fcc Rh, orthorhombic S₈ and O₂ molecules.", "The relaxed crystal is itself among the listed phases, one built by analogy with a form of MgCr₃S₆O₂₄.", "The magnetic order is undecided, since the lowest states are too close to rank with confidence.", "The Rh ions lie on a symmetry axis and, by a rough count from the net moment, may have their d level partly filled. Uniform strains that split it led to no clearly lower state, but no run started from a Jahn–Teller distortion that alternates from ion to ion. So r²SCAN could have missed a gap that needs such a distortion, or an order of the orbitals or charges.", "Its Fermi level lies less than 0.1 eV below a gap of about 1.9 eV, with 1 hole between them for every 34 atoms. A functional without exact exchange, or a high symmetry, can spread out a carrier that the real crystal traps."]}, "run_times": {"relaxation_and_ground_state": ["The learned potential PET-MAD, first guess at the structure, which DFT may not use (34 atoms): 20 s on 4 vCPUs (AMD EPYC).", "r²SCAN single point, 15 runs: from 12 s (34 atoms, 4×4×4 k-mesh, light settings) to 3.2 min (136 atoms, 16 k-points, spin-polarised, light settings) on 16 vCPUs (AMD EPYC), summing to 12 min.", "r²SCAN relaxation, 3 runs (34 atoms, spin-polarised): from 73 s (98 k-points, 7 steps) to 3.6 min (120 k-points, 9 steps) on 16 vCPUs (AMD EPYC), summing to 8.0 min.", "r²SCAN single point with band energies, 2 runs (34 atoms, 6×6×6 k-mesh, spin-polarised): 73 s (bands at 48 k-points) and 2.2 min (bands at 90 k-points) on 16 vCPUs (AMD EPYC).", "r²SCAN single point (34 atoms, 6×6×6 k-mesh, spin-polarised): 94 s on 16 vCPUs (AMD EPYC).", "r²SCAN single point (34 atoms, 6×6×6 k-mesh, spin-polarised): 40 s on 16 vCPUs (AMD EPYC).", "Together these used 6.8 vCPU-hours."]}}